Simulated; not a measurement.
{"formula": "Ca2ZnN2", "space_group": "I4/mmm", "property": "doping limits", "method": {"name": "r²SCAN supercells of the charged native defects, at one k-point, corrected for their size, and set against HSE06's band edges", "program": "VASP 6.6.1, with our DFT code for the band edges and the permittivity, and pydefect 0.10.1 for the correction", "known_error": "Where two crystals' limits differed by 0.75 eV or more, the one with the lower value had reached the higher measured carrier density in 26 of 26 p-type pairs, mostly against three oxides, and 36 of 47 n-type ones, and in wide gaps the limits can be too hopeful by 0.7 eV or more."}, "notes": ["The limits are from vacancies of Ca, Zn and N; interstitial Ca, Zn and N; the antisites N on Ca, N on Zn, Ca on N and Zn on N. Net charges are in brackets, with any spin. With its electrons paired, each is taken at its usual charges, or, if it has none, at growing charges of both signs, up to one that is too great for it, and beyond 4 only as far as its ions' full charges lead. Unpaired electrons are tried where one of those states has a level for them. A listed state needn't be the defect's stable one anywhere in the gap, and at a high charge may include carriers that the host traps beside it. The supercell has 60 atoms, and its images lie 10.1 Å apart. There, at one mean-value k-point, away from Γ, VASP relaxed 78 defect structures with PBEsol, and then, with r²SCAN, each defect's best at each charge that it held. A relaxation stops, often at its first step in the second functional, once it is predicted to gain under 4 meV more in the first or 8 meV in the second, and that gain is counted. One that runs out of steps may have up to 50 meV left. The size correction (after Kumagai and Oba) uses a static permittivity of 14.0 to 14.1 by axis.", "A limit is the Fermi level at which the first of these native defects costs nothing, and says nothing of whether a dopant dissolves or is shallow."], "structure": {"cell": {"a": 3.571, "c": 12.503}, "sites": [["Ca", "4e", 0, 0, 0.3369], ["Zn", "2a", 0, 0, 0], ["N", "4e", 0, 0, 0.1456]], "relaxed_in": "r²SCAN", "starting_structure": "a measured one from the Crystallography Open Database"}, "values": {"host_band_gap_eV": 1.65, "p_type_limit_above_valence_band_eV": 0.42, "n_type_limit_below_conduction_band_eV": -0.99, "growth_for_these_limits": "the best for each doping"}, "ground_state": {"method": "r²SCAN", "program": "our DFT code", "energy_above_hull_meV_per_atom": 0, "magnetic_order": "none"}, "notes_on_the_results": {"notes": ["Aligned by the mean electrostatic potential, HSE06's valence-band top lies 0.48 eV below r²SCAN's, and its conduction-band bottom 0.15 eV above r²SCAN's, whose gap is 1.01 eV with the supercell's settings. The chemical potentials are bounded by the crystal's competing phases, calculated in our DFT code with r²SCAN at 0 K, and by N₂ at 1000 K and 1 bar, with free energies from CODATA and the NIST-JANAF tables. Any lower form of its own formula is ignored.", "p-type limit: 0.42 eV, counted from the valence-band top into the gap. With the Fermi level there, the N vacancy (+) costs nothing. This is in the growth that favours p-type doping most, with chemical potentials, counted from the elements at 0 K, of −1.08 eV for Ca, −0.13 eV for Zn and −1.03 eV for N, in equilibrium with N₂ gas at 1000 K and 1 bar and solid Ca₄Zn₅₁ from the Materials Project.", "In that growth, with the Fermi level at the valence-band top, the formation energies, in the order in which the donors would pin it, are −0.42 eV for the N vacancy (+), 0.81 eV for N on Zn (3+), 1.24 eV for Zn on N (3+), 0.99 eV for interstitial Zn (2+), 2.02 eV for Ca on N (3+), 1.91 eV for Zn on N (2+, spin 1/2), 2.16 eV for interstitial Ca (2+), 2.45 eV for Ca on N (2+, spin 1/2), 1.55 eV for N on Zn (+), 2.11 eV for Zn on N (+), 2.44 eV for interstitial N (+), 2.92 eV for interstitial Ca (+, spin 1/2), 3.37 eV for Ca on N (+) and 6.08 eV for N on Ca (+). Around the N vacancy (+), its nearest Zn (at first 1.82 Å away) moves about 0.1 Å inwards.", "n-type limit: −0.99 eV, counted from the conduction-band bottom into the gap, and so inside the band. Only with the Fermi level there would interstitial N (4−, spin 1/2) cost nothing. This is in the growth that favours n-type doping most, with chemical potentials, counted from the elements at 0 K, of −0.61 eV for Ca, −0.19 eV for Zn and −1.47 eV for N, in equilibrium with solid Ca₃N₂ from the Materials Project and solid CaZn₅ from the Materials Project.", "In that growth, with the Fermi level at the conduction-band bottom, the formation energies, in the order in which the acceptors would pin it, are 3.95 eV for interstitial N (4−, spin 1/2), 1.99 eV for the Zn vacancy (2−), 3.05 eV for interstitial N (3−), 3.04 eV for the Ca vacancy (2−), 3.32 eV for interstitial N (2−, spin 1/2), 8.55 eV for N on Ca (5−), 7.74 eV for N on Ca (4−, spin 1/2), 6.04 eV for N on Ca (3−), 2.44 eV for the Zn vacancy (−, spin 1/2), 2.68 eV for interstitial N (−), 5.95 eV for N on Ca (2−, spin 1/2), 3.01 eV for Zn on N (−, spin 1) and 6.46 eV for N on Ca (−). Where a defect costs more at a greater charge, by these energies it never takes that charge with the Fermi level in the gap. Interstitial N (4−, spin 1/2) has 2 Ca at 2.14 Å and 4 Zn at 2.15 Å.", "The N vacancy (3+), the N vacancy (2+), interstitial N (3+), interstitial N (2+), N on Ca (3+), N on Ca (2+), Ca on N (5+), Ca on N (4+), Zn on N (5+) and Zn on N (4+) are left out, since each doesn't hold that charge here, and takes electrons from the valence band or from distant atoms. The N vacancy (3−), the N vacancy (−), the N vacancy (2−), N on Zn (−), Ca on N (−), Zn on N (3−) and Zn on N (2−) are left out, since each doesn't hold that charge here, and gives electrons to the conduction band or to distant atoms. Whether a defect holds a charge was tested only in PBEsol or r²SCAN, so a state that is left out might be held with the Fermi level between r²SCAN's band edge and HSE06's. Both limits lie beyond r²SCAN's own band edges, so such a state could pin the Fermi level sooner. A hole or an electron in a wide orbital that is made of a band's own states is taken to move with that band's edge from r²SCAN to HSE06. The formation energies above include that change, which is 0.15 eV for interstitial N (4−, spin 1/2) and 0.31 eV for Zn on N (−, spin 1). Far inside a band, a charge state that wasn't calculated can form first. So may one that the defect doesn't hold at the band's edge. Such a limit can therefore be too hopeful, by up to about 1 eV.", "The remaining notes are on the crystal's structure and ground state.", "At its size, the gap in r²SCAN is typically 20 to 40% too narrow, by our tests, and can be under half the real one."]}, "run_times": {"this_property": ["Our DFT code, r²SCAN single point (5 atoms, 147 k-points): 5 s on 4 vCPUs (AMD EPYC).", "Our DFT code, HSE06 single point with band energies (5 atoms, 243 k-points, bands at 4 k-points): 34 s on 16 vCPUs (AMD EPYC).", "Our DFT code, r²SCAN single point with band energies (5 atoms, 243 k-points, bands at 4 k-points): 5 s on 4 vCPUs (AMD EPYC).", "Our DFT code, r²SCAN DFPT Γ-point phonons, permittivity and Born charges with their ground state (5 atoms, 288 k-points, further k-points of its own for the field's response): 30 s on 4 vCPUs (Intel Xeon 6975P-C).", "pydefect, finite-size charge corrections, 106 runs: 2 to 4 s each on 4 vCPUs, summing to 4.0 min.", "Its runs, timed or not, include those on the perfect crystal, and any on an element, but not those behind its hull of competing phases."]}}